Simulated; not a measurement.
{"formula": "CsK2Ho(PO4)2", "space_group": "P-3m1", "property": "refractive index and optical absorption", "method": {"name": "r²SCAN by independent particles, moved to HSE06's gap, without excitons, local fields, phonons or spin–orbit coupling", "program": "our DFT code"}, "notes": ["The 4f electrons of Ho are held in the core, so every transition from or to them is missing, and the real crystal can absorb light below these onsets.", "The onsets share the error of HSE06's gap. In our tests on 19 crystals other than halides to which it gave over 6 eV, HSE06 missed the measured gap, mostly an edge of absorption, by 0.65 eV on average, and was usually too narrow.", "The remaining notes are on the crystal's structure and ground state.", "Ho is calculated as trivalent, with its 4f electrons held in the core, so their moment and levels are left out. Its PAW file is pslibrary's, regenerated with an added f projector that was set by agreement with VASP.", "The gap in r²SCAN is usually too narrow, but the 4f levels that are left out, above all Pr's and Tb's, can really lie inside a wide gap, and make the real one narrower still."], "structure": {"cell": {"a": 5.651, "c": 7.955}, "sites": [["Cs", "1a", 0, 0, 0], ["K", "2d", "1/3", "2/3", 0.254], ["Ho", "1b", 0, 0, 0.5], ["P", "2d", "1/3", "2/3", 0.7313], ["O", "2d", "1/3", "2/3", 0.9214], ["O", "6i", 0.1849, 0.8151, 0.6624]], "relaxed_in": "r²SCAN", "starting_structure": "a measured one from the Crystallography Open Database"}, "values": {"refractive_index_at_long_wavelengths": 1.63, "electronic_permittivity": 2.66, "refractive_index_at_589_nm": 1.65, "refractive_index_at_589_nm_by_polarisation": {"across c": 1.65, "along c": 1.64}, "birefringence_at_long_wavelengths": 0.001, "birefringence_at_589_nm": 0.001, "abbe_number": 68, "onset_of_direct_absorption_at_1_per_μm_eV": 7.18, "onset_above_band_gap_eV": 0.38, "onset_of_direct_absorption_at_10_per_μm_eV": 7.78, "direct_absorption_at_589_nm_per_μm": 0, "efficiency_of_an_ideal_solar_cell_0.5_μm_thick_by_direct_absorption_percent": 0.0}, "ground_state": {"method": "r²SCAN", "program": "our DFT code", "energy_above_hull_meV_per_atom": 0, "magnetic_order_without_4f_moments": "none"}, "notes_on_the_results": {"notes": ["Every transition is moved up by 1.00 eV, which makes the least direct gap 6.95 eV, as in HSE06. The band gap in HSE06 is 6.80 eV, and without phonons nothing is absorbed between the two.", "The transition across r²SCAN's least direct gap, at Γ, is weak: its Kane energy 2|p|²/m is 0.55 eV, as a mean over polarisations (0.82 across c and 0.00 along c). That is summed over the 2 transitions within about 0.03 eV of the lowest. The first transition at that point whose mean Kane energy is 1 eV or more lies 0.26 eV higher.", "Some polarisation reaches 1 per μm at 7.13 eV, and at 7.63 eV all of them do, a spread of 0.50 eV. By axis, it is first reached at 7.13 eV across c and 7.63 eV along c.", "Up to 14 eV, the mean ε₂, smoothed, has peaks of 2.1 at 8.5 eV, 2.9 at 10.3 eV and 3.3 at 11.2 eV."], "on_the_method": {"known_error": "We have no test with 4f electrons held in the core, and in our tests on 54 other crystals with direct gaps over 1.2 eV, it missed the refractive index measured below the gap by 3% on average."}}, "run_times": {"this_property": ["Our DFT code, HSE06 single point with band energies (14 atoms, 36 k-points, bands at 3 k-points): 40 s on 16 vCPUs (AMD EPYC).", "Our DFT code, r²SCAN single point with independent-particle optics, 2 runs (14 atoms, 100 k-points): 16 s (1 k-point for the optics, 36 empty bands) and 2.7 min (54 empty bands) on 4 vCPUs (AMD EPYC).", "Together these used 23 vCPU-minutes."]}}